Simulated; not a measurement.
{"formula": "K2Zn2SbAs", "space_group": "P-6m2", "property": "band gap", "method": {"name": "HSE06, without phonons or spin–orbit coupling, but for the values that name the coupling", "program": "dft", "known_error": "In our tests on 27 semiconductors to which it gave under 1 eV, HSE06 missed the measured gap by 0.2 eV on average."}, "notes": ["The change that spin–orbit coupling makes to the gap is from HSE06 made self-consistent with it.", "The gap with the coupling is the one to compare with measurement.", "In our tests on 16 gaps under 4 eV, HSE06 with the coupling was 0.2 eV narrower than measured on average, and it can be 1 eV narrower in an ionic crystal."], "caution": "Some of these results are doubtful; see the notes after them.", "structure": {"cell": {"a": 4.369, "c": 10.223}, "sites": [["K", "2g", 0, 0, 0.2417], ["Zn", "1c", "1/3", "2/3", 0], ["Zn", "1f", "2/3", "1/3", 0.5], ["Sb", "1d", "1/3", "2/3", 0.5], ["As", "1e", "2/3", "1/3", 0]], "relaxed_in": "r²SCAN+rVV10", "starting_structure": "a calculated one from the Open Quantum Materials Database"}, "values": {"band_gap_eV": 0.42, "gap_type": "direct", "valence_top_at": "Γ", "conduction_bottom_at": "Γ", "least_direct_gap_eV": 0.42, "band_gap_with_spin_orbit_eV": 0.21, "least_direct_gap_with_spin_orbit_eV": 0.21}, "ground_state": {"method": "r²SCAN+rVV10", "program": "dft", "energy_above_hull_meV_per_atom": 28, "band_gap_eV": 0.06, "band_gap_with_spin_orbit_eV": 0.0, "magnetic_order": "none"}, "notes_on_the_results": {"notes": ["In so narrow a gap the coupling may have inverted the bands, which this calculation doesn't check."]}, "run_times": {"this_property": ["HSE06 single point with band energies, 2 runs (6 atoms, 108 k-points): 18 s (bands at 1 k-point) and 49 s (bands at 3 k-points) on 16 vCPUs (Intel Xeon).", "HSE06+SOC single point with band energies, 3 runs (6 atoms, 108 k-points): from 3.2 min (bands at 1 k-point) to 9.6 min (bands at 3 k-points) on 16 vCPUs (Intel Xeon), summing to 20 min.", "Together these used 5.5 vCPU-hours."]}}